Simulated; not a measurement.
{"formula": "Ag2As3", "space_group": "C2/m", "property": "Bader charges", "method": {"name": "r²SCAN, with Bader's analysis of the density", "program": "our DFT code", "known_error": "In our tests on over 100 crystals, our DFT code's and VASP's mean charges of an element differed by 0.01 e in the median, and by about 0.3 e at most, in perchlorates, where our DFT code's match a calculation with all the electrons."}, "notes": ["Sites are numbered by element in the order of the structure's list, and are given only where an element's atoms differ by 0.05 e or more.", "A Bader charge is not an oxidation state: in a salt it's usually smaller, and in an alloy it also counts how the atoms share the space.", "Our own script averages the atoms' charges, and gives any maximum of the density on a bond between two like atoms of a non-metal or metalloid to those atoms."], "caution": "The crystal's structure or ground state is in some doubt; see the notes after the results.", "structure": {"cell": {"a": 6.261, "b": 15.737, "c": 5.025, "beta": 111.74}, "sites": [["Ag", "4e", 0.25, 0.25, 0], ["Ag", "4h", 0, 0.0974, 0.5], ["As", "4i", 0.3016, 0, 0.9992], ["As", "8j", 0.187, 0.3772, 0.6903]], "relaxed_in": "r²SCAN", "starting_structure": "a calculated one from the Alexandria database"}, "values": {"mean_charges_e": {"Ag": 0.12, "As": -0.08}, "charges_of_unlike_sites_e": {"As1": 0.0, "As2": -0.12}, "mean_basin_volumes_Å3": {"Ag": 23.1, "As": 22.9}}, "ground_state": {"method": "r²SCAN", "program": "our DFT code", "energy_above_hull_meV_per_atom": 56, "magnetic_order": "none"}, "notes_on_the_results": {"notes": ["The remaining notes are on the crystal's structure and ground state.", "In r²SCAN, a gap as narrow as this crystal's is often half the real one, or less."]}, "run_times": {"this_property": ["Our DFT code, r²SCAN single point with Bader charges (10 atoms, 168 k-points): 28 s on 4 vCPUs (AMD EPYC)."]}}